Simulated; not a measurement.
{"formula": "InSnBr2F", "space_group": "P2_1/m", "property": "refractive index and optical absorption", "method": {"name": "r²SCAN+rVV10 by independent particles, moved to HSE06's gap, without excitons, local fields, phonons or spin–orbit coupling", "program": "dft", "known_error": "In our tests on 54 crystals with direct gaps over 1.2 eV, it missed the refractive index measured below the gap by 3% on average, while Abbe numbers were about a quarter too high, and absorption near the edge was often only half the measured."}, "notes": ["Local fields would lower the index and the absorption most for light polarised perpendicular to its layers. In our tests on four layered semiconductors, that index less the one within the layers was 0.2 to 0.6 too high, so a large birefringence may be half the real one, and a small one many times too small or of the wrong sign.", "The onsets share the error of HSE06's gap. In our tests on 31 oxides and halides of Zn, Cd, Ga, In, Ge, Sn or Sb, HSE06's gap was nearly always narrower than the measured one, by 0.55 eV on average.", "Coordinates of k are in the reciprocal axes of the conventional cell.", "The remaining notes are on the crystal's structure and ground state.", "The gap of a halide in r²SCAN+rVV10 is typically 25 to 35% too narrow, by our tests."], "values": {"refractive_index_at_long_wavelengths": 2.35, "electronic_permittivity": 5.52, "refractive_index_at_589_nm": 2.54, "refractive_index_at_589_nm_by_polarisation": {"nearly perpendicular to the ab plane": 2.27, "at 8° from a": 2.6, "along b": 2.72}, "birefringence_at_long_wavelengths": 0.332, "birefringence_at_589_nm": 0.442, "abbe_number": 8.6, "onset_of_direct_absorption_at_1_per_μm_eV": 2.91, "onset_above_band_gap_eV": 0.16, "onset_of_direct_absorption_at_10_per_μm_eV": 3.37, "direct_absorption_at_589_nm_per_μm": 0, "efficiency_of_an_ideal_solar_cell_0.5_μm_thick_by_direct_absorption_percent": 5.3}, "structure": {"cell": {"a": 8.009, "b": 4.265, "c": 8.41, "beta": 107.77}, "sites": [["In", "2e", 0.1776, 0.25, 0.3915], ["Sn", "2e", 0.6422, 0.25, 0.1628], ["Br", "2e", 0.129, 0.25, 0.8792], ["Br", "2e", 0.5436, 0.25, 0.7003], ["F", "2e", 0.806, 0.25, 0.4057]], "relaxed_in": "r²SCAN+rVV10", "starting_structure": "a calculated one from the Alexandria database"}, "ground_state": {"method": "r²SCAN+rVV10", "program": "dft", "energy_above_hull_meV_per_atom": 45, "magnetic_order": "none"}, "notes_on_the_results": {"notes": ["Every transition is moved up by 0.40 eV, which makes the least direct gap 2.89 eV, as in HSE06. The band gap in HSE06 is 2.74 eV, and without phonons nothing is absorbed between the two.", "The transition across r²SCAN+rVV10's least direct gap, at the zone-boundary point k = (0, 0.5, 0.5), is allowed: its Kane energy 2|p|²/m is 2.12 eV, as a mean over polarisations. Several states lie at each end, and the Kane energy is summed over those at one end.", "Some polarisation reaches 1 per μm at 2.89 eV, and at 3.07 eV all of them do, a spread of 0.18 eV. The first polarisation lies along b and the last nearly perpendicular to the ab plane, 90° apart.", "Up to 10 eV, the mean ε₂, smoothed by 0.1 eV, has peaks of 7.8 at 4.0 eV and 8.4 at 5.6 eV.", "Sunlight (AM1.5G) offers 3.6 mA/cm² above the band gap of 2.74 eV, of which a film 500 nm thick on a mirror, with no reflection at its front, absorbs 2.4 by direct transitions. With only the radiative loss of a perfect absorber with that gap, a film's efficiency would be 5.3%."]}, "run_times": {"this_property": ["HSE06 single point with band energies (10 atoms, 48 k-points, bands at 4 k-points): 22 s on 16 vCPUs (Intel Xeon).", "r²SCAN+rVV10 single point with independent-particle optics (10 atoms, 60 k-points, 30-point k-mesh for the optics, 98 bands, k·p interpolation between the k-points): 93 s on 4 vCPUs (Intel Xeon).", "r²SCAN+rVV10 single point with independent-particle optics (10 atoms, 60 k-points, 1 k-point for the optics, 19 empty bands): 44 s on 4 vCPUs (Intel Xeon).", "Together these used 15 vCPU-minutes."]}}